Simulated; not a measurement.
{"formula": "Ni14CuSn", "space_group": "Amm2", "property": "orbital make-up of the electronic states", "method": {"name": "r²SCAN, with Löwdin's projections of the states", "program": "our DFT code", "known_error": "In our tests on 61 crystals, our DFT code and VASP agreed within 0.05 eV on a centre and 1 point on a share nine times in ten, but another choice of orbitals often changes a share by 10 to 60% of itself, and typically moves a centre by 0.1 eV, or by 0.3 for an early metal's d and 0.7 for a metal's p."}, "notes": ["Our DFT code projects the states on free atoms' orbitals, made orthogonal by Löwdin's method, and our own script averages over energy, so counts and shares are approximate.", "A shell's centre is the mean energy of the middle 80% of its filled states, over all its element's atoms, and its marks are the means around their 10% and 90% points. Its count includes its share of the bonds, so a formally empty shell has one too.", "Energies are from the Fermi level, and states are counted down to −12 eV, or −17 for Sn 5s and Sn 5p. A shell may have gaps between its marks, so its centre is a mean and needn't be a level. Weight in a distant band can pull a mark far out, and the centre too.", "Densities of states are of both spins, and are converged to about 5%, except beside narrow peaks and in dips. Those at the Fermi level are averaged over about 0.1 eV, so beside a steep edge they take in its tail.", "The rest of the states lies in shells that aren't named, such as most elements' outer s, or in no orbital, as between the atoms. Most metals' empty p shells aren't projected on, so their neighbours' counts and shares take in part of that weight.", "These states are calculated without spin–orbit coupling, which would split Sn 5p.", "The remaining notes are on the crystal's structure and ground state.", "r²SCAN can give a metal moments that are too large, or that the real one lacks, and can choose the wrong order."], "values": {"filled_shells": {"Ni 3d": {"electrons_per_atom": 8.8, "centre_eV": -2.19, "lower_mark_eV": -4.1, "upper_mark_eV": -0.7}, "Cu 3d": {"electrons_per_atom": 9.7, "centre_eV": -3.35, "lower_mark_eV": -4.6, "upper_mark_eV": -1.6}, "Sn 5s": {"electrons_per_atom": 1.4, "centre_eV": -9.18, "lower_mark_eV": -10.8, "upper_mark_eV": -3.2}, "Sn 5p": {"electrons_per_atom": 3.2, "centre_eV": -4.97, "lower_mark_eV": -7.3, "upper_mark_eV": -1.7}}, "states_at_the_fermi_level_per_eV_per_atom": 1.12, "mean_states_per_eV_per_atom_in_ranges_from_the_fermi_level": {"−1.5 to 0 eV": 1.84, "−0.3 to 0 eV": 1.11, "0 to 0.3 eV": 1.12, "0 to 1.5 eV": 0.6}, "shares_at_the_fermi_level_percent": {"Ni 3d": 91, "Sn 5p": 1, "Cu 3d": 1, "the rest": 6}, "states_at_the_fermi_level_per_eV_per_atom_of_its_element": {"Ni 3d": 1.16, "Cu 3d": 0.14, "Sn 5s": 0.064, "Sn 5p": 0.21}}, "structure": {"cell": {"a": 8.209, "b": 5.025, "c": 8.653}, "sites": [["Ni", "2a", 0, 0, 0], ["Ni", "2a", 0, 0, 0.5004], ["Ni", "4c", 0.2415, 0, 0.1642], ["Ni", "4c", 0.2473, 0, 0.6664], ["Ni", "4d", 0, 0.2493, 0.7487], ["Ni", "4e", 0.5, 0.2501, 0.084], ["Ni", "8f", 0.2402, 0.2462, 0.9181], ["Cu", "2b", 0.5, 0, 0.8357], ["Sn", "2b", 0.5, 0, 0.3345]], "relaxed_in": "r²SCAN", "starting_structure": "a calculated one from the Alexandria database"}, "ground_state": {"method": "r²SCAN", "program": "our DFT code", "energy_above_hull_meV_per_atom": 73, "magnetic_order": "ferromagnetic"}, "notes_on_the_results": {"notes": ["Within 1.5 eV of the Fermi level the density of states, per eV and atom and averaged over about 0.1 eV, is highest (2.95) at −1.10 eV. Within 1.5 eV of the Fermi level it is lowest (0.28) at the upper end of that range."]}, "run_times": {"this_property": ["Our DFT code, r²SCAN single point with density of states (16 atoms, 320 k-points, 1,800-point k-mesh for the density of states, spin-polarised): 8.7 min on 16 vCPUs (Intel Xeon)."]}}